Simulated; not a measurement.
{"formula": "LaNbNi2Sn2", "space_group": "Pmn2_1", "property": "Mössbauer parameters", "of": {"nucleus": "119Sn"}, "method": {"name": "r²SCAN", "program": "dft", "known_error": "In our tests its isomer shifts missed 27 measured ones by 0.12 mm/s on average, and its splittings were typically a quarter off, and too large for tin(II)."}, "notes": ["The parameters are for atoms at rest. Velocities are for the γ ray of 23.87 keV. The splitting has the sign of eQVzz, for the excited level's tabulated quadrupole moment Q of −132 mb (Stone, IAEA, INDC(NDS)-0833, 2021). A site's number counts its element's sites in the structure's order.", "The isomer shift is against CaSnO₃ or SnO₂, from the density at the nucleus by a straight line that is fitted to the measured shifts of 27 sites. How well it ranks similar crystals hasn't been tested.", "Spin–orbit coupling is left out, which can move the gradients at and beside Sn. In our tests it moved some heavy elements' by next to nothing, and Bi's in Bi₂Se₃ by over half.", "Where the asymmetry is near 1, the signs and Vzz's axis say little.", "The remaining notes are on the crystal's structure and ground state.", "In an intermetallic compound, boride, carbide or silicide of a transition metal, the gap in r²SCAN can be too wide as well as too narrow."], "values": {"sites": {"Sn1": {"isomer_shift_mm_per_s": 1.77, "quadrupole_splitting_mm_per_s": -0.44, "Vzz_1e21_V_per_m2": 5.34, "asymmetry": 0.02, "Vzz_axis": "at 69° to its shortest bond (to Ni)"}, "Sn2": {"isomer_shift_mm_per_s": 1.59, "quadrupole_splitting_mm_per_s": 0.38, "Vzz_1e21_V_per_m2": 3.95, "asymmetry": 0.98}}, "mean_isomer_shift_mm_per_s": 1.68}, "structure": {"cell": {"a": 4.368, "b": 9.066, "c": 6.343}, "sites": [["La", "2a", 0, 0.1169, 0], ["Nb", "2a", 0, 0.6178, 0.0029], ["Ni", "2a", 0, 0.3944, 0.2609], ["Ni", "2a", 0, 0.831, 0.2246], ["Sn", "2a", 0, 0.1569, 0.497], ["Sn", "2a", 0, 0.6123, 0.5137]], "relaxed_in": "r²SCAN", "starting_structure": "a calculated one from the Open Quantum Materials Database"}, "ground_state": {"method": "r²SCAN", "program": "dft", "energy_above_hull_meV_per_atom": 52, "magnetic_order": "none"}, "notes_on_the_results": {"notes": ["At Sn2 the asymmetry is so near 1 that the quadrupole splitting and Vzz have no sign.", "By Löwdin's projections, Sn1's valence shell holds 1.36 s and 3.08 p electrons, of which the p orbital along the axis of Vzz holds 1.01 electrons, and the two across it 1.03 each on average; Sn2's valence shell holds 1.36 s and 3.09 p electrons, of which the p orbital along the axis of Vzz holds 1.02 electrons, and the two across it 1.03 each on average. These counts move charge from anions to cations, so they compare only between sites with like neighbours, and to about 0.03 electron. In our tests an imbalance of under 0.2 electron followed the gradient poorly. In a few test crystals an s electron was worth about +3.6 mm/s of shift, and a p electron −0.4."]}, "run_times": {"this_property": ["r²SCAN single point with electric field gradients (12 atoms, 144 k-points): 62 s on 4 vCPUs (Intel Xeon).", "r²SCAN single point (12 atoms, 144 k-points): 88 s on 4 vCPUs (Intel Xeon).", "Together these used 10 vCPU-minutes."]}}